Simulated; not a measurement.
{"formula": "Sr2Pt2In", "space_group": "Immm", "property": "orbital make-up of the electronic states", "method": {"name": "r²SCAN, with Löwdin's projections of the states", "program": "our DFT code", "known_error": "In our tests on 61 crystals, our DFT code and VASP agreed within 0.05 eV on a centre and 1 point on a share nine times in ten, but another choice of orbitals often changes a share by 10 to 60% of itself, and typically moves a centre by 0.1 eV, or by 0.3 for an early metal's d and 0.7 for a metal's p."}, "notes": ["Our DFT code projects the states on free atoms' orbitals, made orthogonal by Löwdin's method, and our own script averages over energy, so counts and shares are approximate.", "A shell's centre is the mean energy of the middle 80% of its filled states, over all its element's atoms, and its marks are the means around their 10% and 90% points. Its count includes its share of the bonds, so a formally empty shell has one too.", "Energies are from the Fermi level, and states are counted down to −12 eV, or −17 for In 5s and In 5p. A shell may have gaps between its marks, so its centre is a mean and needn't be a level. Weight in a distant band can pull a mark far out, and the centre too.", "Densities of states are of both spins, and are converged to about 5%, except beside narrow peaks and in dips. Those at the Fermi level are averaged over about 0.1 eV, so beside a steep edge they take in its tail.", "The rest of the states lies in shells that aren't named, such as most elements' outer s, or in no orbital, as between the atoms. Most metals' empty p shells aren't projected on, so their neighbours' counts and shares take in part of that weight.", "The empty d shell of Sr is projected on for the shares, and not for the counts.", "The d shell of Sr is wide enough to take in part of the neighbours' states, so its weight at the Fermi level can be too high.", "These states are calculated without spin–orbit coupling, which would split In 5p and Pt 5d."], "caution": "The crystal's structure or ground state is in some doubt; see the notes after the results.", "values": {"filled_shells": {"Pt 5d": {"electrons_per_atom": 9.3, "centre_eV": -3.02, "lower_mark_eV": -4.0, "upper_mark_eV": -1.8}, "In 5s": {"electrons_per_atom": 1.5, "centre_eV": -5.79, "lower_mark_eV": -7.4, "upper_mark_eV": -1.3}, "In 5p": {"electrons_per_atom": 2.5, "centre_eV": -2.58, "lower_mark_eV": -4.9, "upper_mark_eV": -0.2}}, "states_at_the_fermi_level_per_eV_per_atom": 0.5, "mean_states_per_eV_per_atom_in_ranges_from_the_fermi_level": {"−1.5 to 0 eV": 0.39, "−0.3 to 0 eV": 0.44, "0 to 0.3 eV": 0.56, "0 to 1.5 eV": 0.56}, "shares_at_the_fermi_level_percent": {"In 5p": 36, "Sr 4d": 28, "Pt 5d": 20, "In 5s": 2, "the rest": 14}, "states_at_the_fermi_level_per_eV_per_atom_of_its_element": {"Sr 4d": 0.35, "Pt 5d": 0.25, "In 5s": 0.05, "In 5p": 0.91}}, "structure": {"cell": {"a": 4.508, "b": 5.949, "c": 9.403}, "sites": [["Sr", "4i", 0, 0, 0.302], ["Pt", "4g", 0, 0.2656, 0], ["In", "2b", 0, 0.5, 0.5]], "relaxed_in": "r²SCAN", "starting_structure": "a guess, made by putting other elements into a known structure and scaling its cell"}, "ground_state": {"method": "r²SCAN", "program": "our DFT code", "energy_above_hull_meV_per_atom": 42, "magnetic_order": "none"}, "notes_on_the_results": {"notes": ["Within 1.5 eV of the Fermi level the density of states, per eV and atom and averaged over about 0.1 eV, is highest (0.76) at +1.35 eV. Within 1.5 eV of the Fermi level it is lowest (0.32) at −1.00 eV.", "The remaining notes are on the crystal's structure and ground state.", "The crystal lies 42 meV per atom above another structure of this formula, a measured one (COD 7222640) in space group C2/c."]}, "run_times": {"this_property": ["Our DFT code, r²SCAN single point with density of states, 2 runs (5 atoms, 9×9×9 k-mesh, 16×16×16 k-mesh for the density of states): 25 to 35 s each on 16 vCPUs (Intel Xeon).", "Of these, the runs added for the analysis of the shells (methods run: r²SCAN) used 6.7 vCPU-minutes.", "Of these, the runs added for the analysis of the Fermi level (methods run: r²SCAN) used 9.3 vCPU-minutes.", "A calculation may also rest on runs that weren't added for it."]}}